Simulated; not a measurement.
{"formula": "Ba2FeTiO6", "space_group": "P3m1", "property": "magnetic ground state among collinear orders", "method": {"name": "r²SCAN+U (U = 2.5 eV on Fe and 1.4 eV on Ti)", "program": "dft", "known_error": "On oxides and halides with a U in our tests, it told rightly whether a magnet has a net moment or is an antiferromagnet in 158 of 184, missed measured ordered moments by 0.3 μB on average, and gave an order to 10 of 11 that really have none. Its competing phases and elements may have used one too. Put on one zero, their energies agreed within 0.13 meV per atom in nine of ten, but about one magnetic run in fifty ended in another state."}, "notes": ["The moments are spins alone, and a site's is that within a sphere whose radius is about 0.4 of its atom's shortest bond.", "A label such as Fe1 counts that element's sites, in the structure's order.", "The polarisation is averaged over about 0.1 eV."], "caution": "Some of these results are doubtful; see the notes after them.", "values": {"magnetic_order": "ferrimagnetic", "kind_of_order_is_decided_in_this_method": true, "net_moment_μB_per_formula_unit": 0.67, "magnetisation_T": 0.059, "site_moments_μB": {"Fe1": 2.85, "Fe2": -3.92, "Fe3": 3.6, "Ti2": 0.05, "Ti3": -0.04, "O1": -0.18, "O2": -0.06, "O4": 0.06, "O5": -0.1, "O6": 0.04}, "spin_polarisation_at_fermi_level_percent": 100, "whole_band_gap_of_the_insulating_spin_eV": 1.75, "list_of_orders": [{"order": "the ground state's order (spins opposed in all of the Fe1–Fe2 pairs at 2.66 Å, none of the Fe1–Fe3 pairs at 5.48 Å and all of the Fe2–Fe3 pairs at 7.70 Å)", "energy_meV_per_magnetic_atom": -23}, {"order": "spins opposed in all of the Fe1–Fe2 pairs at 2.66 Å, none of the Fe1–Fe3 pairs at 5.48 Å and none of the Fe2–Fe3 pairs at 7.70 Å", "energy_meV_per_magnetic_atom": -23}, {"order": "spins opposed in all of the Fe1–Fe2 pairs at 2.66 Å, 2/3 of the Fe1–Fe3 pairs at 5.48 Å and 2/3 of the Fe2–Fe3 pairs at 7.70 Å", "energy_meV_per_magnetic_atom": -18.7}, {"order": "parallel spins", "energy_meV_per_magnetic_atom": 0}]}, "structure": {"cell": {"a": 5.695, "c": 14.006}, "sites": [["Ba", "1a", 0, 0, 0], ["Ba", "1a", 0, 0, 0.3182], ["Ba", "1b", "1/3", "2/3", 0.4997], ["Ba", "1b", "1/3", "2/3", 0.8108], ["Ba", "1c", "2/3", "1/3", 0.1604], ["Ba", "1c", "2/3", "1/3", 0.6538], ["Fe", "1a", 0, 0, 0.566], ["Fe", "1a", 0, 0, 0.7563], ["Fe", "1b", "1/3", "2/3", 0.2533], ["Ti", "1b", "1/3", "2/3", 0.0597], ["Ti", "1c", "2/3", "1/3", 0.4054], ["Ti", "1c", "2/3", "1/3", 0.9037], ["O", "3d", 0.1477, 0.8523, 0.6517], ["O", "3d", 0.1838, 0.8162, 0.1626], ["O", "3d", 0.4998, 0.5002, 0.9919], ["O", "3d", 0.5032, 0.4968, 0.3317], ["O", "3d", 0.8293, 0.1707, 0.83], ["O", "3d", 0.8374, 0.1626, 0.4924]], "relaxed_in": "r²SCAN+U (U = 2.5 eV on Fe and 1.4 eV on Ti)", "starting_structure": "a calculated one from the Materials Project"}, "ground_state": {"method": "r²SCAN+U", "program": "dft", "energy_above_hull_meV_per_atom": 32}, "notes_on_the_results": {"notes": ["By their coarse meshes of k-points, the list's energies can be several meV off.", "The crystal lies 32 meV per atom above another structure of this formula, one from our own calculations in space group R3m.", "Spins are opposed in all of the Fe1–Fe2 pairs at 2.67 Å.", "This is the lowest state found from 22 collinear starts. The list's distances and energies, per Fe, are from rougher runs with fewer k-points, on the structure relaxed from parallel spins. With the two compared states relaxed and with the full k-points, this state lies 24 meV per Fe below parallel spins. The list leaves out further states, from −18.6 up.", "The Fe ions lie on a symmetry axis and, by a rough count from the net moment, may have their d level partly filled, and no run started from a Jahn–Teller distortion that alternates from ion to ion. So r²SCAN+U could have missed a gap that needs such a distortion, or an order of the orbitals or charges.", "The electrons with a U may settle in several states, and this is the lowest that a search found in this cell.", "The ground state's Fermi level lies about 0.1 eV below a gap of about 0.5 eV, with 1 hole between them for every 30 atoms. It is a half-metal, with its gap in the minority spin.", "The crystal comes out as a metal with its U, which suits insulators: a U favours moments, and an order of charges or orbitals that would open a gap can be missed."]}}